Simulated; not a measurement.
{"formula": "RaPbCl4", "space_group": "P4/mmm", "property": "refractive index and optical absorption", "method": {"name": "r²SCAN+rVV10 by independent particles, moved to HSE06's gap, without excitons, local fields, phonons or spin–orbit coupling", "program": "dft", "known_error": "In our tests on 54 crystals with direct gaps over 1.2 eV, it missed the refractive index measured below the gap by 3% on average, while Abbe numbers were about a quarter too high, and absorption near the edge was often only half the measured."}, "notes": ["If p, d or f levels of Pb form a band edge, spin–orbit coupling mixes them, which can shrink the spread between polarisations.", "The onsets share the error of HSE06's gap. In our tests on ten halides of Tl or Pb, HSE06 without spin–orbit coupling missed the measured gap by 0.3 eV on average, either way.", "In our tests on five halides of Tl or Pb, HSE06's gap with the coupling was 0.4 to 1.0 eV narrower than the measured one.", "The remaining notes are on the crystal's structure and ground state.", "Nearly all the compounds of Ra from which the hull is built are copies of like elements' compounds, so a missing competing phase is likelier than usual.", "Without spin–orbit coupling, the gap in r²SCAN+rVV10 of a halide of Tl or Pb is typically about 10% too narrow.", "With spin–orbit coupling a gap in r²SCAN+rVV10 is usually too narrow, so it needn't be nearer the real one than the gap without."], "caution": "Some of these results are doubtful; see the notes after them.", "structure": {"cell": {"a": 5.081, "c": 7.281}, "sites": [["Ra", "1a", 0, 0, 0], ["Pb", "1d", 0.5, 0.5, 0.5], ["Cl", "4i", 0, 0.5, 0.2666]], "relaxed_in": "r²SCAN+rVV10", "starting_structure": "a guess, made by putting other elements into another crystal's structure, with its cell estimated from like compounds, by learned potentials and a fit to DFT's volumes"}, "values": {"refractive_index_at_long_wavelengths": 1.88, "electronic_permittivity": 3.54, "refractive_index_at_589_nm": 1.93, "refractive_index_at_589_nm_by_polarisation": {"across c": 1.93, "along c": 1.92}, "birefringence_at_long_wavelengths": 0.008, "birefringence_at_589_nm": 0.01, "abbe_number": 28, "onset_of_direct_absorption_at_1_per_μm_eV": 4.71, "onset_above_band_gap_eV": 0.49, "onset_of_direct_absorption_at_10_per_μm_eV": 5.79, "direct_absorption_at_589_nm_per_μm": 0, "efficiency_of_an_ideal_solar_cell_0.5_μm_thick_by_direct_absorption_percent": 0.0}, "ground_state": {"method": "r²SCAN+rVV10", "program": "dft", "energy_above_hull_meV_per_atom": 43, "magnetic_order": "none"}, "notes_on_the_results": {"notes": ["Every transition is moved up by 0.76 eV, which makes the least direct gap 4.68 eV, as in HSE06. The band gap in HSE06 is 4.22 eV, and without phonons nothing is absorbed between the two.", "The transition across r²SCAN+rVV10's least direct gap, at Z, is allowed: its Kane energy 2|p|²/m is 2.59 eV, as a mean over polarisations (3.9 across c and 0.00 along c). That is summed over the 2 transitions within about 0.03 eV of the lowest.", "Some polarisation reaches 1 per μm at 4.70 eV, and at 5.11 eV all of them do, a spread of 0.42 eV. By axis, it is first reached at 4.70 eV across c and 5.11 eV along c.", "Up to 12 eV, the mean ε₂, smoothed by 0.1 eV, has peaks of 8.1 at 6.5 eV, 4.2 at 7.7 eV and 4.3 at 11.1 eV.", "Spin–orbit coupling, which is left out, narrows the least direct gap by 0.51 eV, and may move the onsets by as much."]}, "run_times": {"this_property": ["HSE06 single point (6 atoms, 32 k-points): 9 s on 16 vCPUs (Intel Xeon).", "r²SCAN+rVV10 single point with independent-particle optics, 2 runs (6 atoms, 96 k-points): 18 s (1 k-point for the optics, 22 empty bands) and 68 s (39 empty bands, k·p interpolation between the k-points) on 4 vCPUs (Intel Xeon).", "Together these used 8.1 vCPU-minutes."]}}